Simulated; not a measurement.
{"formula": "MoNiP", "space_group": "P-62m", "property": "optical response and colour of a metal", "method": {"name": "r²SCAN", "program": "dft", "known_error": "In our tests on 21 metals, its reflectance near 633 nm missed the measured one by 4 percentage points in the median, but by 19 to 28 in copper, TiN and AuAl₂, and in an earlier test by 38 in VN."}, "notes": ["The spectrum is that of independent particles, without local fields or spin–orbit coupling. The free electrons' damping isn't calculated, but taken as 0.1 eV. The transitions between bands are smeared by 0.1 eV, and their lifetimes, which would smooth peaks and dips, are left out.", "A reflectance is a flat surface's at normal incidence, and the colour is that of its mirror reflection in daylight. They and ε are means over polarisations. The film is free-standing and has that mean ε, and the sunlight is AM1.5G. The sphere is far smaller than the wavelength, and a value for a range is a mean over photon energy. The dip is the lowest clear local minimum from 390 to 750 nm, and its place is only rough.", "The lowest plasmon is taken as the first energy at which ε₁ rises through zero with an ε₂ under 2, or under 5 if that zero is sharp. The strongest peak of energy loss can lie far higher. Over 8 eV ε₁ often grazes zero, so the plasmon can be many eV wide, and another zero could have counted. Its energy hasn't been tested against measurement."], "caution": "The crystal's structure or ground state is in some doubt; see the notes after the results.", "values": {"unscreened_plasma_energy_of_free_electrons_eV": 2.63, "polarisation_of_plasmon_and_onset": "none, as they are those of the mean ε", "lowest_plasmon_eV": 23.77, "interband_onset_eV": null, "reflectance_percent": {"450 nm": 48, "550 nm": 49, "633 nm": 49, "650 nm": 50}, "permittivity_at_633_nm": {"ε1": 7.4, "ε2": 20}, "dip_in_reflectance": {"wavelength_nm": 460, "reflectance_percent": 48}, "interband_ε2": {"0.5 eV": 61, "0.75 eV": 40, "1 eV": 29, "1.25 eV": 34, "1.5 eV": 31, "2 eV": 20, "3 eV": 19, "5 eV": 10}, "colour_CIELAB": {"L*": 76, "a*": 0, "b*": 1, "C*": 1}, "sunlight_absorbed_by_an_opaque_piece_percent": 46, "daylight_through_a_10_nm_film_percent": 22, "width_of_hyperbolic_range_eV": 0.0, "absorption_of_a_small_sphere_in_water_um2_per_um3": {"400 to 700 nm": 11, "700 to 1350 nm": 4.1}, "mean_interband_ε2_from_800_to_2500_nm": 37}, "structure": {"cell": {"a": 5.809, "c": 3.735}, "sites": [["Mo", "3f", 0.4141, 0, 0], ["Ni", "3g", 0.7492, 0, 0.5], ["P", "1a", 0, 0, 0], ["P", "2d", "1/3", "2/3", 0.5]], "relaxed_in": "r²SCAN", "starting_structure": "a measured one from the Crystallography Open Database"}, "ground_state": {"method": "r²SCAN", "program": "dft", "energy_above_hull_meV_per_atom": 0, "magnetic_order": "none"}, "notes_on_the_results": {"notes": ["The free electrons' plasma energy is 2.63 eV (2.6 across c and 2.7 along c). The mean ε₁ first rises through zero at 0.32 eV, but with an ε₂ of 67 that is too damped to count as a plasmon. The lowest zero that is sharp, or has little loss, is the plasmon at 23.77 eV.", "The mean ε₂ of the transitions between bands is already over 1 at 0.3 eV, the lowest energy that is looked at, so no onset is given. A clear window, in which it stays under 1 just above the plasmon, is looked for only where the plasmon lies under 5 eV.", "The absorption of a small sphere of it in water has no strong, clear peak between 0.5 and 5 eV, but rises to 47 μm² per μm³ by 5 eV. The sphere's plasmon needs ε₁ near −3.5 and a small ε₂.", "From 4.10 eV to 5.35 eV, ε₁ is negative for one polarisation and positive for another, and that is the widest of several such stretches. But to count as hyperbolic it has to be larger in size than ε₂ in both, and no such range is 0.05 eV wide. Within that stretch it comes nearest at 4.63 eV, where ε is −1.9 + 12i across c and 1.6 + 9.7i along c.", "The remaining notes are on the crystal's structure and ground state.", "Learned potentials relaxed some other structures of this formula and put them higher, and DFT didn't calculate them, so one may still be lower."]}, "run_times": {"this_property": ["r²SCAN single point with independent-particle optics (9 atoms, 768 k-points, 66 empty bands): 11 min on 4 vCPUs (AMD EPYC)."]}}